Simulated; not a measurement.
{"formula": "BaSi7N10", "space_group": "Pc", "property": "point defect", "of": {"defect": "interstitial N"}, "method": {"name": "r²SCAN supercell at one k-point, searched from several starting structures in PBEsol, relaxed in VASP, given its energies by single points in our DFT code, corrected for its size, and set against HSE06's band edges", "program": "VASP 6.6.1 for the supercells' structures, with our DFT code for their energies, our DFT code for the band edges and the permittivity, and pydefect 0.10.1 for the correction", "known_error": "This sort of defect wasn't checked systematically, but donors' levels deeper than 0.1 eV were 0.4 eV from measured ones on average, and anion vacancies' 0.6 eV; formation energies were 0.5 eV off for Schottky and Frenkel pairs, nearly all in halides, and a like calculation of neutral oxygen vacancies was 0.8 eV off. All those tests but the oxygen vacancies' had VASP's energies for the supercells, and not our DFT code's. The cells weren't relaxed again in our DFT code, which would usually change the energies only slightly. A capture's relaxation and emission peak are more sensitive to that."}, "notes": ["Charges from +3 to −3 were calculated, in a supercell of 72 atoms whose images lie 9.6 Å apart. There, at one mean-value k-point, away from Γ, VASP relaxed 25 defect structures with PBEsol, and then, with r²SCAN, the best at each charge that the defect held. A relaxation stops, often at its first step in the second functional, once it is predicted to gain under 4 meV more in the first or 8 meV in the second, and that gain is counted. One that runs out of steps may have up to 50 meV left. The size correction (after Kumagai and Oba) uses a static permittivity of 10.6 to 13.8 by axis.", "The remaining notes are on the crystal's structure and ground state.", "The gap in r²SCAN is typically 20 to 30% too narrow, by our tests."], "caution": "Some of these results are doubtful; see the notes after them.", "structure": {"cell": {"a": 6.873, "b": 6.718, "c": 9.626, "beta": 106.22}, "sites": [["Ba", "2a", 0.0003, 0.0947, 0.0009], ["Si", "2a", 0.1103, 0.3759, 0.3648], ["Si", "2a", 0.2932, 0.3655, 0.6798], ["Si", "2a", 0.4202, 0.0269, 0.3442], ["Si", "2a", 0.476, 0.3713, 0.9851], ["Si", "2a", 0.603, 0.0276, 0.6563], ["Si", "2a", 0.6635, 0.3814, 0.2888], ["Si", "2a", 0.8508, 0.3939, 0.5996], ["N", "2a", 0.0718, 0.3885, 0.5407], ["N", "2a", 0.2154, 0.159, 0.3417], ["N", "2a", 0.2559, 0.4156, 0.8487], ["N", "2a", 0.3913, 0.1324, 0.6963], ["N", "2a", 0.4616, 0.4629, 0.1487], ["N", "2a", 0.5137, 0.1171, 0.0003], ["N", "2a", 0.6379, 0.1307, 0.307], ["N", "2a", 0.6744, 0.4996, 0.9486], ["N", "2a", 0.8009, 0.1678, 0.6546], ["N", "2a", 0.881, 0.4223, 0.2352]], "relaxed_in": "r²SCAN", "starting_structure": "a calculated one from the Materials Project"}, "values": {"host_band_gap_eV": 5.27, "stable_charges": [2, 1, 0, -1, -3], "transition_levels": [{"charges": "+2/+1", "above_valence_band_eV": 0.7, "below_conduction_band_eV": 4.57}, {"charges": "+1/0", "above_valence_band_eV": 1.62, "below_conduction_band_eV": 3.66}, {"charges": "0/-1", "above_valence_band_eV": 3.01, "below_conduction_band_eV": 2.26}, {"charges": "-1/-3", "above_valence_band_eV": 3.61, "below_conduction_band_eV": 1.67}], "formation_energy_with_fermi_level_at_valence_band_top_eV": {"+3": 2.01, "+2": 1.96, "+1": 2.66, "0": 4.28, "-1": 7.29, "-2": 11.1, "-3": 14.51}, "formation_energy_with_fermi_level_in_mid_gap_eV": 4.28, "growth_for_these_energies": {"favours_the_defect": "most", "chemical_potentials_from_elements_at_0_K_eV": {"N": -1.03}, "in_equilibrium_with": ["N₂ gas at 1000 K and 1 bar"]}, "opposite_growth": {"chemical_potentials_from_elements_at_0_K_eV": {"N": -2.09}, "in_equilibrium_with": ["solid Si₃N₄ from the Materials Project", "solid BaSi₆N₈ from the Materials Project"], "adds_to_formation_energy_eV": 1.06}, "unpaired_electrons": {"+2": 1, "+1": 2, "0": 1, "-1": 0, "-3": 0}, "capture_of_a_carrier": {"charge_before": -1, "captures": "hole", "zero_phonon_line_eV": 3.01, "relaxation_energy_eV": 1.43, "mean_phonon_energy_meV": null, "huang_rhys_factor": null, "classical_barrier_to_nonradiative_capture_eV": null, "emission_peak_if_radiative_eV": 1.59, "emission_width_at_300_K_eV": 0.81}}, "ground_state": {"method": "r²SCAN", "program": "our DFT code", "energy_above_hull_meV_per_atom": 0, "magnetic_order": "none"}, "notes_on_the_results": {"notes": ["Aligned by the mean electrostatic potential, HSE06's valence-band top lies 0.64 eV below r²SCAN's, and its conduction-band bottom 0.17 eV above r²SCAN's, whose gap is 4.46 eV with the supercell's settings. Unless it is said below, a deep level stays put while those edges move, so its depth changes by that edge's shift.", "The formation energies and levels are from single points in our DFT code with r²SCAN, at the same k-point, on the structures that VASP relaxed: the perfect cell's and the defect's at charges of +3, +2, +1, 0, −1, −2 and −3. The elements' energies are our DFT code's too, as the chemical potentials are. The structures, the spins, the orbitals that decide which states count and the relaxation that follows a capture are VASP's. So are r²SCAN's own gap and band edges above, and the energy by which the perfect crystal traps a carrier, which therefore compares only roughly with the energies here.", "The level (−1/−3) takes more than one electron at once (negative U), and there the charge −2 lies 0.20 eV higher.", "At a charge of −3, it has 3 Si at 1.77 to 1.90 Å, and one Si atom has moved 0.9 Å towards it. At a charge of −1, it has 1 N at 1.53 Å and 1 Si at 1.65 Å, and one N atom has moved 0.9 Å away from it. At a charge of 0, with one unpaired electron and 86% of the atoms' spin on two N, it has 1 N at 1.43 Å. At a charge of +1, with two unpaired electrons and 69% of the atoms' spin on one N, it has 1 N at 1.33 Å. At a charge of +2, with one unpaired electron and 73% of the atoms' spin on one N, it has 1 N at 1.21 Å.", "At a charge of +3 it or the atoms near it can rearrange, but the best such structure that was found misses being stable by 0.05 eV where it comes nearest: it has 1 N at 1.15 Å.", "From its element at 0 K, whatever else that would form, it costs 1.03 eV less.", "At a charge of −1 the defect can capture a hole from the valence-band top, which frees 3.01 eV. The atoms then rearrange, by 14.7 amu^½ Å in mass-weighted distance, and give 1.43 eV to phonons, so the emission peaks at 1.59 eV. Of that relaxation, 0.33 eV is the correction for the cell's size, mostly for the ions' polarisation beyond it. The motion and its forces are only those within the cell. An atom moves by 1.5 Å or more, so that distance is too long if a like site lies nearer. By the forces that set off that motion, the phonons' mean energy is 73 meV, and so the Huang–Rhys factor is 20. That makes the band 0.76 eV wide at half its height in the cold, and 0.81 eV at 300 K. The two states' parabolas cross 0.44 eV up, which is the classical barrier to capture without light. Any error in HSE06's gap passes into these energies. One pair of parabolas doesn't describe so long a move, so the phonons' energy, the Huang–Rhys factor and the barrier can't be trusted. The hole is taken from its band's edge, though by this method it first traps itself in this crystal, by 0.48 eV, which would lower the zero-phonon line by as much. In our tests in GaN, this method's emission peaks were 0.15 to 0.9 eV too low.", "N₂ is taken as no richer than at 1000 K and 1 bar, and all else is at 0 K. With the Fermi level less than 0.44 eV below the conduction-band bottom its energy is below zero, so it would form until it had pushed the Fermi level back.", "The size correction reaches 1.8 eV, so the energy at a charge of +3 is less sure. Each charge's spin was chosen at a k-point that splits degenerate levels, and in PBEsol unless another came close there, so a higher one may be the true one. Only its likeliest places were calculated, so a lower one may have been missed. Only the nearest neighbours are listed, so longer bonds may be left out. HSE06 often makes so wide a gap too narrow, by a few tenths of an eV or, in the widest, by over 2 eV, so levels may lie further from one edge or both than is given, and one just inside the true gap may be missed. The edges' error also passes into the formation energies of charged states, and of those with a shallow or localised carrier."]}, "run_times": {"this_property": ["Our DFT code, r²SCAN single point, 9 runs: from 19 s to 48 s (both of those: 73 atoms, 1 k-point, charged cell) on 4 vCPUs, summing to 4.6 min.", "Our DFT code, HSE06 single point with band energies (36 atoms, 12 k-points, bands at 1 k-point): 98 s on 16 vCPUs (AMD EPYC).", "Our DFT code, r²SCAN single point with band energies (36 atoms, 48 k-points, bands at 4 k-points): 15 s on 16 vCPUs (AMD EPYC).", "Our DFT code, r²SCAN DFPT Γ-point phonons, permittivity and Born charges with their ground state (36 atoms, 24 k-points, further k-points of its own for the field's response): 1.8 min on 16 vCPUs (AMD EPYC).", "pydefect, finite-size charge corrections, 30 runs: 2 to 3 s each on 4 vCPUs (AMD EPYC), summing to 83 s.", "Its runs, timed or not, include those on the perfect crystal, and any on an element, but not those behind its hull of competing phases."]}}